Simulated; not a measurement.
{"formula": "BaAuGa11", "space_group": "C2/m", "property": "Mössbauer parameters", "of": {"nucleus": "197Au"}, "method": {"name": "r²SCAN", "program": "dft", "known_error": "Those of linear gold(I) were 11 to 38% too small, and those of square-planar gold(III) up to 1.9 mm/s off, most of all where the measured one is near zero."}, "notes": ["Spin–orbit coupling is left out, which can move the gradients at and beside Au. In our tests it moved some heavy elements' by next to nothing, and Bi's in Bi₂Se₃ by over half.", "The line was fitted to shifts from −1.47 to +2.45 mm/s, so one outside that range may be further off."], "values": {"sites": {"Au": {"isomer_shift_mm_per_s": null, "quadrupole_splitting_mm_per_s": 0.45, "Vzz_1e21_V_per_m2": 4.1, "asymmetry": 0.48, "Vzz_axis": "at 68° to its shortest bond (to Ga)"}}}, "structure": {"cell": {"a": 5.292, "b": 12.627, "c": 8.167, "beta": 109.32}, "sites": [["Ba", "2a", 0, 0, 0], ["Au", "2d", 0, 0.5, 0.5], ["Ga", "2c", 0, 0, 0.5], ["Ga", "4e", 0.25, 0.25, 0], ["Ga", "8j", 0.1245, 0.3858, 0.2407], ["Ga", "8j", 0.1799, 0.1789, 0.3655]], "relaxed_in": "r²SCAN", "starting_structure": "a calculated one from the Alexandria database"}, "ground_state": {"method": "r²SCAN", "program": "dft", "energy_above_hull_meV_per_atom": 158, "magnetic_order": "none"}, "notes_on_the_results": {"notes": ["The parameters are for atoms at rest. Velocities are for the γ ray of 77.3 keV. The splitting has the sign of eQVzz, for the ground level's tabulated quadrupole moment Q of +547 mb (Stone, IAEA, INDC(NDS)-0833, 2021).", "At Au the isomer shift comes out as +2.74 mm/s.", "At Au, a coarser mesh of k-points changes the quadrupole splitting by 0.07 mm/s.", "By Löwdin's projections in the DFT code, Au's d orbitals hold 9.54 electrons, and dxy + dx²−y² − (dxz + dyz)/2 − dz² is −0.05, with z along the axis of Vzz. These counts move charge from anions to cations, so they compare only between sites with like neighbours, and to about 0.03 electron. A positive imbalance makes Vzz more positive, but uneven p orbitals, which aren't counted, often outweigh it.", "The isomer shift is against a source in Pt, from the density at the nucleus by a straight line that is fitted to the measured shifts of 12 sites. It misses those by nearly a fifth of their range, so the shift isn't given as a value."]}, "run_times": {"this_property": ["r²SCAN single point with electric field gradients (13 atoms, 768 k-points): 58 s on 16 vCPUs (Intel Xeon).", "r²SCAN single point with electric field gradients on a coarser k-mesh as a check (13 atoms, 360 k-points): 79 s on 4 vCPUs (Intel Xeon).", "r²SCAN single point (13 atoms, 360 k-points): 45 s on 16 vCPUs (Intel Xeon).", "Together these used 33 vCPU-minutes."]}}